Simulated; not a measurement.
{"formula": "Bi2Se3", "space_group": "R-3m", "property": "the elastic constants, and the bulk, shear and Young's moduli", "method": {"name": "small strains, starting from the crystal as relaxed in RPBE", "program": "our DFT code", "run_in": "RPBE", "as_run": ["Our DFT code strained the relaxed crystal, in RPBE."], "by_quantity": ["elastic constant C₁₁, elastic constant C₁₂, elastic constant C₁₃, elastic constant C₃₃, elastic constant C₄₄, elastic constant C₆₆: RPBE; from a calculation that gave no moduli"], "in_general": "The cell is strained slightly along each independent direction, its atoms are relaxed, and the elastic constants are read from the stresses, in the ground state's own method and magnetic order. The moduli are Hill's means for a dense polycrystal at 0 K. They say how a perfect crystal gives at first, and nothing of when it yields or breaks. Our DFT code, VASP or ABINIT gives the forces and stresses, and our own scripts fit the constants to them. Outside our DFT code they also relax the atoms, and they correct VASP's stress for its cutoff."}, "notes": ["Our DFT code strained the relaxed crystal, in RPBE."], "caution": "Some of these results are doubtful; see the notes after them.", "values": {"bulk_modulus_in_GPa": null, "shear_modulus_in_GPa": null, "Young's_modulus_in_GPa": null}, "structure": {"cell": {"a": 4.233, "c": 36.234}, "sites": [["Bi", "6c", 0, 0, 0.3877], ["Se", "3a", 0, 0, 0], ["Se", "6c", 0, 0, 0.2359]], "relaxed_in": "RPBE", "starting_structure": "a measured one from the Crystallography Open Database"}, "notes_on_the_results": {"notes": ["Elastic constants in GPa (atoms relaxed under strains of about 1%, x along a and y in the plane of a and b): C₁₁ = 52.5, C₁₂ = 12.6, C₁₃ = 0.5, C₃₃ = 1.6, C₄₄ = 0.1, C₁₄ = −0.2.", "Hill's mean would give a bulk modulus of 8.2 GPa and a shear modulus of 5.3 GPa. Those may be far off, and don't count as results, since the strain ε₄ costs too little to tell whether the crystal is mechanically stable."], "on_the_method": {"caveats": ["Its layers, chains or molecules are all but unbound in this functional, so its volume probably depends on where the relaxation stopped."]}}, "run_times": {"this_calculation": ["Our DFT code, RPBE relaxation in a fixed cell for the elastic constants, 4 runs (5 atoms, 392 k-points): from 15 s to 43 s (both of those: 4 steps) on 16 vCPUs (Intel Xeon), summing to 1.9 min.", "Our DFT code, RPBE relaxation in a fixed cell for the elastic constants (5 atoms, 392 k-points, 1 step): 6 s on 4 vCPUs (Intel Xeon).", "Our DFT code, RPBE single point for the elastic constants (5 atoms, 392 k-points): 5 s on 4 vCPUs (Intel Xeon).", "Together these used 31 vCPU-minutes."]}}